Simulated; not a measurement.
{"formula": "WCrCoIr", "space_group": "Pmmm", "property": "magnetic ordering temperature, exchange couplings and magnons", "method": {"name": "r²SCAN linear response, with a classical Monte Carlo", "program": "The DFT code and UppASD 6.0.2"}, "notes": ["The spins are turned slightly, with all the electrons free to relax, and the energy is mapped on E = −Σ J e·e over pairs of unit vectors, so a positive J favours parallel spins.", "The model leaves out anisotropy, which can hold a collinear order against a small gain.", "The Curie–Weiss temperature is much rougher than an ordering temperature, and can have the wrong sign where couplings compete.", "A coupling's neighbours are the number of such pairs that an atom of its first site has, on average.", "The values leave out spin–orbit coupling.", "The remaining notes are on the crystal's structure and ground state.", "r²SCAN puts the magnetic metals Cr, Fe and Co too low in energy beside many of their compounds, so one that has been made can seem unstable, most of all where that element is among its competing phases.", "r²SCAN can give a metal moments that are too large, or that the real one lacks, and can choose the wrong order."], "caution": "Some of these results are doubtful; see the notes after them.", "values": {"curie_temperature_K": null, "mean_field_temperature_K": null, "curie_weiss_temperature_K": 403, "model_keeps_the_order": false, "magnon_bandwidth_meV": null, "mean_spins_with_what_they_induce_μB": {"Cr": 1.67, "Co": 0.77}, "chief_couplings": [{"pair": "Cr–Co", "distance_Å": 2.67, "neighbours": 4, "spins": "opposed", "J_meV": -6.3}, {"pair": "Cr–Co", "distance_Å": 4.56, "neighbours": 8, "spins": "opposed", "J_meV": -4.1}, {"pair": "Cr–Cr", "distance_Å": 3.7, "neighbours": 2, "spins": "parallel", "J_meV": -27.8}, {"pair": "Cr–Cr", "distance_Å": 3.77, "neighbours": 4, "spins": "parallel", "J_meV": 21.9}, {"pair": "Cr–Cr", "distance_Å": 5.28, "neighbours": 4, "spins": "parallel", "J_meV": 27.7}, {"pair": "Cr–Cr", "distance_Å": 5.28, "neighbours": 4, "spins": "parallel", "J_meV": 10.9}, {"pair": "Cr–Cr", "distance_Å": 7.39, "neighbours": 2, "spins": "parallel", "J_meV": 7.9}, {"pair": "Co–Co", "distance_Å": 3.7, "neighbours": 2, "spins": "parallel", "J_meV": -1.2}, {"pair": "Co–Co", "distance_Å": 3.77, "neighbours": 2, "spins": "parallel", "J_meV": -14.3}, {"pair": "Co–Co", "distance_Å": 3.77, "neighbours": 2, "spins": "parallel", "J_meV": 11.8}]}, "structure": {"cell": {"a": 3.697, "b": 3.78, "c": 3.765}, "sites": [["W", "1a", 0, 0, 0], ["Cr", "1d", 0.5, 0, 0.5], ["Co", "1f", 0.5, 0.5, 0], ["Ir", "1g", 0, 0.5, 0.5]], "relaxed_in": "r²SCAN", "starting_structure": "a calculated one from the Alexandria database"}, "ground_state": {"method": "r²SCAN", "program": "dft", "energy_above_hull_meV_per_atom": 143, "magnetic_order": "ferrimagnetic", "kind_of_order_is_decided_in_this_method": false}, "notes_on_the_results": {"notes": ["In this calculation it is a metal. The moment on W (0.24 μB) counts as induced, and not as a spin. Induced moments are by Hirshfeld's partitioning.", "All of one atom's couplings add up to: Cr +237, Co +25.6 meV. In such a sum each counts as positive where it favours this order. The model fades them out between 12 and 24 Å, and each sum is of the faded ones, though the chief couplings are given whole. In the model, parallel spins lie 55 meV per spin above this order, with the structure held.", "Cooled in UppASD, the model ends in a spiral or canted state, 2.5 meV per spin below this order. That gain is 3.7% of the cooled state's energy. In that state the Co–Co pairs at 3.77 Å that are parallel in this order have a mean cosine of +0.51, and the Cr–Co pairs at 4.56 Å that are opposed in this order have a mean cosine of −0.66.", "In a classical Monte Carlo (UppASD) the cooled state orders at 554 K, against 756 K in mean field. Since that state isn't the collinear order that was calculated, neither of its temperatures is given as a value. Pairs with the small moments of Co carry 42% of the couplings. Such moments change their size as they turn, which the model leaves out, so the temperatures are rough. In a ferrimagnet the Curie–Weiss temperature describes only the susceptibility far above the transition, and says little about the transition itself.", "The response is on a k-mesh of 2,197 points, with a smearing of 0.1 eV.", "A metal's distant couplings converge slowly. In our test on 142 metals of up to 16 atoms, by the force theorem, a k-mesh 1.5 times as fine, with the couplings faded out by 36 Å, changed the mean-field temperature by a median 1%. It changed those stiffnesses and magnon speeds that we would give as values by a median 3%, and one in ten by over 14%, and it reversed the order's stability against small turns in 9 of the metals.", "The remaining notes are on the crystal's structure and ground state.", "The magnetic order is undecided, since the lowest states are too close to rank with confidence."]}, "run_times": {"this_property": ["r²SCAN single point (4 atoms, 250 k-points, spin-polarised, light settings): 9 s on 4 vCPUs (Intel Xeon).", "r²SCAN single point with exchange couplings (4 atoms, 13×13×13 k-mesh, spin-polarised): 16 min on 8 vCPUs (Intel Xeon).", "UppASD, classical Heisenberg Monte Carlo temperature scan with the model's ground state (2 spins and 2,180 couplings per cell, supercells of some thousands of spins): 10 min on 4 vCPUs (AMD EPYC).", "Together these used 2.8 vCPU-hours."]}}